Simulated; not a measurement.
{"formula": "Sr3Ag4Zn4", "space_group": "Immm", "property": "plasma frequency and Fermi velocity", "method": {"name": "r²SCAN", "program": "The DFT code and BoltzTraP2 26.3.1", "known_error": "In our tests on 28 metals, its plasma frequencies missed the measured ones by 13% in the median and were mostly too high, most of all in the magnets Fe and FeSn, at 1.7 and 2.6 times the measured."}, "notes": ["BoltzTraP2 interpolated the bands from 972 irreducible k-points. The sums over the Fermi surface are at 300 K, without spin–orbit coupling. The plasma frequency is Drude's, unscreened. All electrons are taken to have one mean free path λ, which isn't calculated. Correlations that make electrons heavier are left out."], "values": {"plasma_frequency_eV": 4.4, "rms_fermi_velocity_1e5_m_per_s": 5.82, "resistivity_times_mean_free_path_1e-16_ohm_m2": 16.3, "lowest_plasma_frequency_eV": 4.16, "highest_plasma_frequency_eV": 4.68, "resistivity_times_mean_free_path_along_best_axis_1e-16_ohm_m2": 14.0, "resistivity_times_mean_free_path_along_worst_axis_1e-16_ohm_m2": 18.8}, "structure": {"cell": {"a": 4.36, "b": 4.513, "c": 26.883}, "sites": [["Sr", "2a", 0, 0, 0], ["Sr", "4j", 0.5, 0, 0.3519], ["Ag", "4i", 0, 0, 0.2509], ["Ag", "4j", 0.5, 0, 0.0987], ["Zn", "4i", 0, 0, 0.4522], ["Zn", "4j", 0.5, 0, 0.1966]], "relaxed_in": "r²SCAN", "starting_structure": "a calculated one from the Alexandria database"}, "ground_state": {"method": "r²SCAN", "program": "dft", "energy_above_hull_meV_per_atom": 34, "magnetic_order": "none"}, "notes_on_the_results": {"notes": ["The plasma frequency is 4.68 eV along b, 4.35 along a and 4.16 along c, with a root mean square of 4.40. On their own k-mesh, these sums have 0.53 states per eV and atom at the Fermi level.", "The resistivity times λ is 14.0 × 10⁻¹⁶ Ω m² along b, 16.9 along a and 18.8 along c, with a harmonic mean of 16.3."]}, "run_times": {"this_property": ["r²SCAN single point with band energies, 7 runs (11 atoms, 200 k-points): from 14 s (bands at 67 k-points) to 32 s (bands at 972 k-points) on 16 vCPUs (AMD EPYC), summing to 2.7 min.", "BoltzTraP2, band interpolation and Boltzmann transport, 4 runs (11 atoms, 11 bands): from 6 s (67 irreducible k-points) to 14 s (972 irreducible k-points) on 4 vCPUs (AMD EPYC), summing to 36 s.", "Together these used 45 vCPU-minutes."]}}